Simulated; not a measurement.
{"series": "XPS lines: one dangling bond's passivants (at H156, a dangling bond on Ga, backed by three N) in a stack of SiO₂ on the polar faces of Al₀.₂₅Ga₀.₇₅N, by the passivant", "what_changes": "the passivant. The atom with the hole differs too, as each member says", "about": "These values are gathered from the members' own records, and the series may have further members that aren't given here. A pair of members is compared in the methods that have both. The methods disagree on it if two put it in opposite orders, each by more than any stated margin, and it's otherwise too close to tell if one is within that margin. Signs are counted likewise. A percentage is null where the mean size is within the margin. Agreement between methods doesn't show that they're right.", "quantities": [{"quantity": "the change that the defect makes in an atom's N 1s binding energy, in eV, with the defect in charge 0", "methods_and_checks": ["XPS binding energies by ΔSCF in VASP 6.6.1, with plane waves to 420 eV and PAW potentials, in the screened hybrid HSE06, the meta-GGA r²SCAN and the GGA PBEsol, each self-consistent. A binding energy is the total energy with one core electron taken from one atom, less the ground state's, with the atoms held. The valence electrons relax about the hole. The hole is spherical and has no spin, and the other core electrons are frozen, so there are no multiplets, spin–orbit splittings, satellites or widths. The structures were relaxed beforehand in our DFT code's HSE06. The runs have the one k-point (¼, ¼, ¼). The electron leaves the cell, and the hole's periodic images are removed by this study's own solution of Komsa and Pasquarello's model, with the layers' calculated optical permittivities. That leaves a lone hole at its nearest interface, with the thick layer on each side going on for ever, and with any layer of under 8.5 Å between them as it is. No layer has free carriers. The defect has the lowest form that a search found near its site, from starts that were built by rule or proposed by learned potentials. It's named as it was built, and its bonds show what it became. Only a few of the added and near atoms have a hole. Most near ones were picked for a bond to an added atom or for the largest change of their potential in our DFT code, so they aren't typical. Each charge has the spin that a search for lower electronic states found in our DFT code, and keeps it with the hole. Of the charges that stayed at the defect, those given are up to three that HSE06 has lowest as the Fermi level crosses the gap of Al₀.₂₅Ga₀.₇₅N, with the one at its top, and the neutral one of a bare O vacancy. None under −4 was tried, and those over +4 only for some impurities and added protons. The defect's own images are removed by that model too, with static permittivities, and its cell is lined up with the clean stack at the far atoms. Each binding energy is calculated as a difference from the same line in a gas, and put on an absolute scale by the measured N 1s at 405.56 eV in NH₃ (as given in Huang, J. Chem. Theory Comput., 20, 7990, 2024). A shift uses no measured value. The valence edge of Al₀.₂₅Ga₀.₇₅N is its bulk's, at the layer's middle in the clean stack, in each functional's own bands, and a crystal's includes spin–orbit coupling. Its distance from this cell's last filled level is our DFT code's, with r²SCAN's for PBEsol. A measurement from the Fermi level is higher by that level's height over the edge. Against measurements, this study's HSE06 values (r²SCAN's at metals) were off on average by 0.32 eV (28.4%) in 55 shifts of atoms at interfaces or defects (with the right sign in 50 of the 51 of 0.3 eV or more), 0.33 eV (12.1%) in 16 shifts between layers (with the right sign in 16 of the 16 of 0.3 eV or more) and 0.42 eV (42% of a typical shift of 1 eV) in 38 lines counted from another element's or from a metal's Fermi level. Our marks are 25% with nine right signs in ten for each of the first two groups, and 0.5 eV for the third. By those, the first misses. Without GeO₂'s values, whose miss led us to change Ge's PAW file, the first group was 0.29 eV (26.6%) off, and the first misses. 49 more measured values have no calculated one. A measured peak's assignment to a bonding is itself often inferred, and some were measured on another shell, as Ga's and Ge's 3d. As a test of the frozen core, HSE06's shifts between gas molecules were set against all-electron ΔSCF in PySCF: N 1s was, on average over 5 shifts, 0.07 eV (2%) off. Each value is one atom's, in one small model, and atoms of one bonding differ by a few tenths of an eV in a glass. The core is frozen but for the hole."], "members": [{"member": "a dangling bond on Ga, backed by three N, with F (built at H156), 0.2 Å into the Al₀.₂₅Ga₀.₇₅N from interface 1: N125, 2.8 Å from the defect's centre, with bonds to three Ga and one Al", "HSE06": 0.41, "r²SCAN": 0.39, "PBEsol": 0.37}, {"member": "a dangling bond on Ga, backed by three N, with Si in place of the Ga (built at H156 and Ga138), 0.5 Å into the Al₀.₂₅Ga₀.₇₅N from interface 1: N122, bonded to the added Si, with bonds to two Ga, one Al and one Si", "HSE06": 0.11, "r²SCAN": 0.14, "PBEsol": 0.14}, {"member": "a dangling bond on Ga, backed by three N, with Si in place of the Ga (built at H156 and Ga138), 0.5 Å into the Al₀.₂₅Ga₀.₇₅N from interface 1: N93, 3.4 Å from the defect's centre, with bonds to three Ga and one Al", "HSE06": -0.05, "r²SCAN": -0.04, "PBEsol": -0.04}], "agreement": {"margin": 0.1, "all methods": {"on_each_member's_sign": {"agree": 2, "disagree": 0, "too_close_to_tell": 1}, "on_each_pair's_order": {"agree": 3, "disagree": 0}}, "r²SCAN against HSE06": {"on_each_member's_sign": {"agree": 2, "disagree": 0, "too_close_to_tell": 1}, "on_each_pair's_order": {"agree": 3, "disagree": 0}, "mean_difference": 0.00667, "mean_absolute_difference_as_percent_of_the_mean_size": 10.5, "mean_absolute_difference_in_changes_between_members_as_percent_of_their_mean_size": 10.9}, "PBEsol against HSE06": {"on_each_member's_sign": {"agree": 2, "disagree": 0, "too_close_to_tell": 1}, "on_each_pair's_order": {"agree": 3, "disagree": 0}, "mean_difference": 0.0, "mean_absolute_difference_as_percent_of_the_mean_size": 14.0, "mean_absolute_difference_in_changes_between_members_as_percent_of_their_mean_size": 15.2}}}]}